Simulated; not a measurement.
{"formula": "Ba5Ge2Br2", "space_group": "Cmce", "property": "electric field gradients and quadrupole couplings", "method": {"name": "r²SCAN+rVV10", "program": "dft", "known_error": "In our tests on 74 crystals, 83 quadrupole couplings of various elements lay typically 10% from the measured ones, and within 25% four times in five, though small ones can be far off."}, "notes": ["The gradients are for atoms at rest. Vzz is the tensor's principal value of largest size. A coupling is the size of eQVzz/h, for the isotope's tabulated quadrupole moment Q (Stone, IAEA, INDC(NDS)-0833, 2021). A site's number counts its element's sites in the structure's order."], "caution": "Some of these results are doubtful; see the notes after them.", "structure": {"cell": {"a": 16.388, "b": 9.255, "c": 9.272}, "sites": [["Ba", "4a", 0, 0, 0], ["Ba", "16g", 0.119, 0.1436, 0.3596], ["Ge", "8f", 0, 0.1599, 0.6598], ["Br", "8d", 0.2028, 0, 0]], "relaxed_in": "r²SCAN+rVV10", "starting_structure": "a calculated one from the Alexandria database"}, "values": {"sites": {"Ba1": {"Vzz_1e21_V_per_m2": 15.0, "asymmetry": 0.07, "isotope": "137Ba", "quadrupole_coupling_size_MHz": 85.6, "highest_NQR_line_MHz": 42.8}, "Ba2": {"Vzz_1e21_V_per_m2": -3.86, "asymmetry": 0.69, "isotope": "137Ba", "quadrupole_coupling_size_MHz": 22.0, "highest_NQR_line_MHz": 11.9}, "Ge": {"Vzz_1e21_V_per_m2": 4.58, "asymmetry": 0.38, "isotope": "73Ge", "quadrupole_coupling_size_MHz": 21.7, "highest_NQR_line_MHz": 3.58}, "Br": {"Vzz_1e21_V_per_m2": 1.07, "asymmetry": 0.93, "Vzz_axis": "at 90° to its shortest bond (to Ba)", "isotope": "79Br", "quadrupole_coupling_size_MHz": 7.97, "highest_NQR_line_MHz": 4.52}}}, "ground_state": {"method": "r²SCAN+rVV10", "program": "dft", "energy_above_hull_meV_per_atom": 46, "magnetic_order": "none"}, "notes_on_the_results": {"notes": ["By Löwdin's projections, Br's p orbital along the axis of Vzz holds 1.81 electrons, and the two across it 1.81 each on average. These counts move charge from anions to cations, so they compare only between sites with like neighbours, and to about 0.03 electron. In our tests an imbalance of under 0.2 electron followed the gradient poorly.", "Where the asymmetry is near 1, Vzz's sign and axis say little.", "The remaining notes are on the crystal's structure and ground state.", "In r²SCAN+rVV10, a gap as narrow as this crystal's is often half the real one, or less."]}, "run_times": {"this_property": ["r²SCAN+rVV10 single point with electric field gradients (18 atoms, 72 k-points): 16 s on 16 vCPUs (Intel Xeon).", "r²SCAN+rVV10 single point (18 atoms, 72 k-points): 24 s on 16 vCPUs (Intel Xeon).", "Together these used 11 vCPU-minutes."]}}